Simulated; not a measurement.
{"formula": "Al2CS", "space_group": "I-42d", "property": "point defect", "of": {"defect": "S on Al's site"}, "method": {"name": "DD-RSH-CAM supercell at one k-point, with the atoms held where r²SCAN left them after a search in PBEsol, and corrected for its size", "program": "VASP 6.6.1, with our DFT code for the band gap and the permittivities, and pydefect 0.10.1 for the correction", "known_error": "This sort of defect wasn't checked systematically, but donors' levels deeper than 0.1 eV were 0.4 eV from measured ones on average, and anion vacancies' 0.2 eV."}, "notes": ["Charges from +3 to −1 were calculated, in a supercell of 64 atoms whose images lie 10.0 Å apart. There, at one mean-value k-point, away from Γ, VASP relaxed 20 defect structures with PBEsol, and then, with r²SCAN, the best at each charge that the defect held. A relaxation stops, often at its first step in the second functional, once it is predicted to gain under 4 meV more in the first or 8 meV in the second, and that gain is counted. One that runs out of steps may have up to 50 meV left. The size correction (after Kumagai and Oba) uses a static permittivity of 8.9 to 10.4 by axis.", "Only the nearest neighbours are listed, so longer bonds may be left out.", "The remaining notes are on the crystal's structure and ground state.", "The gap in r²SCAN is typically 20 to 30% too narrow, by our tests."], "caution": "Some of these results are doubtful; see the notes after them.", "structure": {"cell": {"a": 5.015, "c": 9.68}, "sites": [["Al", "8d", 0.1762, 0.25, 0.125], ["C", "4a", 0, 0, 0], ["S", "4b", 0, 0, 0.5]], "relaxed_in": "r²SCAN", "starting_structure": "a calculated one from the Open Quantum Materials Database"}, "values": {"host_band_gap_eV": 2.91, "stable_charges": [3, 2, 1, 0, -1], "transition_levels": [{"charges": "+3/+2", "above_valence_band_eV": 0.17, "below_conduction_band_eV": 2.74}, {"charges": "+2/+1", "above_valence_band_eV": 0.43, "below_conduction_band_eV": 2.48}, {"charges": "+1/0", "above_valence_band_eV": 1.2, "below_conduction_band_eV": 1.71}, {"charges": "0/-1", "above_valence_band_eV": 2.03, "below_conduction_band_eV": 0.88}]}, "ground_state": {"method": "r²SCAN", "program": "our DFT code", "energy_above_hull_meV_per_atom": 0, "magnetic_order": "none"}, "notes_on_the_results": {"notes": ["VASP then ran DD-RSH-CAM on five of the defect's structures and on the perfect cell, with the atoms held. Those are the states that were stable in r²SCAN or might become so, and the hybrid hasn't tested any other charge. The valence-band top is the perfect cell's highest level, moved by r²SCAN's step from its k-point to the true top, and the gap of 2.9 eV is DD-RSH-CAM's by our DFT code. DD-RSH-CAM's share of exact exchange falls from 100% at short range to 17% at long range, which is the inverse of the crystal's electronic permittivity, and is half way between at 0.4 Å.", "As the Fermi level rises through the gap, the defect's charge goes from +3 to +2, then +1, then 0, then −1. (+3/+2) lies 0.17 eV above the valence-band top and 2.74 eV below the conduction-band bottom. (+2/+1) lies 0.43 eV above the valence-band top and 2.48 eV below the conduction-band bottom. (+1/0) lies 1.20 eV above the valence-band top and 1.71 eV below the conduction-band bottom. (0/−1) lies 2.03 eV above the valence-band top and 0.88 eV below the conduction-band bottom.", "Counting from the valence-band top, the study from r²SCAN's energies, in HSE06's gap of 2.5 eV, has (+3/+2) at 0.03 eV; (+2/+1) at 0.38 eV; (+1/0) at 1.14 eV; (0/−1) at 1.92 eV. That puts (+3/+2) 2.50 eV, (+2/+1) 2.14 eV, (+1/0) 1.39 eV and (0/−1) 0.60 eV below HSE06's conduction-band bottom.", "At a charge of +3, it has 2 C at 1.69 Å and 2 S at 2.39 Å, where Al had 2 C at 1.95 Å and 2 S at 2.38 Å. At a charge of +2, with one unpaired electron and 72% of the atoms' spin on three S, it has 2 C at 1.72 Å and 1 S at 2.52 Å, where Al had 2 C at 1.95 Å and 2 S at 2.38 Å (of which 1 S is now 2.64 Å away). At a charge of +1, it has 2 C at 1.73 Å and 1 S at 2.57 Å, where Al had 2 C at 1.95 Å and 2 S at 2.38 Å (of which 1 S is now 3.26 Å away), and lies 0.8 Å off the site. At a charge of 0, with one unpaired electron and 51% of the atoms' spin on one S, it has 2 C at 1.79 Å, where Al had 2 C at 1.95 Å and 2 S at 2.38 Å (of which 2 S are now 2.75 to 3.15 Å away), and lies 0.7 Å off the site. At a charge of −1, it has 2 C at 1.86 Å, where Al had 2 C at 1.95 Å and 2 S at 2.38 Å (of which 2 S are now 2.82 to 3.12 Å away), and lies 0.6 Å off the site.", "That near the valence-band top, and at so high a charge, (+3/+2) may not lie in the gap at all, given the error of the correction for the cell's size."]}, "run_times": {"this_property": ["Our DFT code, r²SCAN DFPT permittivity and Born charges with their ground state (8 atoms, 128 k-points, further k-points of its own for the field's response): 10 s on 4 vCPUs (Intel Xeon 6975P-C).", "Our DFT code, RPA@r²SCAN dielectric matrix at one q-point with its ground state (8 atoms, 9 k-points, 1,092 empty bands, 150 eV screening cutoff): 9 s on 16 vCPUs (AMD EPYC).", "Our DFT code, DD-RSH-CAM single point (8 atoms, 75 k-points): 6 s on 16 vCPUs (AMD EPYC).", "Our DFT code, DD-RSH-CAM's screened stand-in single point with band energies (8 atoms, 75 k-points, bands at 2 k-points): 21 s on 16 vCPUs (Intel Xeon).", "Our DFT code, r²SCAN single point (8 atoms, 75 k-points): 3 s on 4 vCPUs (AMD EPYC 9R45).", "Our DFT code, HSE06 single point with band energies (8 atoms, 75 k-points, bands at 2 k-points): 16 s on 16 vCPUs (Intel Xeon).", "Our DFT code, r²SCAN single point with band energies (8 atoms, 147 k-points, bands at 4 k-points): 3 s on 4 vCPUs (AMD EPYC 9R45).", "Our DFT code, r²SCAN DFPT Γ-point phonons, permittivity and Born charges with their ground state (8 atoms, 128 k-points, further k-points of its own for the field's response): 12 s on 16 vCPUs (Intel Xeon).", "pydefect, finite-size charge corrections, 26 runs: 2 to 3 s each on 4 vCPUs, summing to 67 s.", "Its runs, timed or not, include those on the perfect crystal, and the semilocal search for the defect's structures."]}}